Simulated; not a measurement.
{"formula": "CsAg7S4", "space_group": "P4/n", "property": "spin–orbit splittings at the band edges", "method": {"name": "r²SCAN with spin–orbit coupling", "program": "dft", "known_error": "In our tests on 11 semiconductors with no atom heavier than tellurium, r²SCAN's split-off energies were typically 5% under the measured ones (in Carrier and Wei, arXiv:cond-mat/0403409), while its gaps are usually too narrow, and its spin splittings have had only one test against measurement (Sakano et al., arXiv:1205.3005)."}, "notes": ["The bands, and so the gap, were made self-consistent with spin–orbit coupling, with no atom moved.", "The crystal has an inversion, which with time reversal keeps every level twofold, so no band's spins are split.", "The remaining notes are on the crystal's structure and ground state.", "r²SCAN puts Cu's and Ag's filled d levels too high, so such a compound's gap is typically 0.6 to 1.1 eV too narrow, and can close."], "structure": {"origin_choice": 2, "cell": {"a": 11.223, "c": 8.444}, "sites": [["Cs", "2c", 0.25, 0.25, 0.1176], ["Cs", "2c", 0.25, 0.25, 0.6219], ["Ag", "4d", 0, 0, 0], ["Ag", "8g", 0.0198, 0.5395, 0.6614], ["Ag", "8g", 0.109, 0.7101, 0.387], ["Ag", "8g", 0.1148, 0.7315, 0.8796], ["S", "8g", 0.0048, 0.8048, 0.6274], ["S", "8g", 0.011, 0.8103, 0.1355]], "relaxed_in": "r²SCAN", "starting_structure": "a measured one from the Crystallography Open Database"}, "values": {"r²SCAN_gap_without_the_coupling_eV": 0.81, "r²SCAN_gap_with_the_coupling_eV": 0.81, "valence_top_at": "Γ", "conduction_bottom_at": "Γ", "valence_spin_splitting_meV": 0, "valence_spin_splitting_coefficient_α_eV_Å": 0, "conduction_spin_splitting_meV": 0, "conduction_spin_splitting_coefficient_α_eV_Å": 0}, "ground_state": {"method": "r²SCAN", "program": "dft", "energy_above_hull_meV_per_atom": 6, "magnetic_order": "none"}, "notes_on_the_results": {"notes": ["Without the coupling, neither edge is a threefold level that lies clear of the other bands, so no split-off energy is given."]}, "run_times": {"this_property": ["r²SCAN+SOC single point with band energies (48 atoms, 16 k-points, with a search for the band edges over many further k-points): 1.9 min on 16 vCPUs (Intel Xeon)."]}}